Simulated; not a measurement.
{"material": "amorphous Ti₀.₇Sc₀.₃O₁.₅₉N₀.₁₈ on monolayer MoS₂", "family": "amorphous insulators on monolayer channels", "design": {"channel": "MoS2", "host": "Ti", "guest": "Sc", "share": 0.3, "nitrogen": 0.1}, "what": "one cell of amorphous Ti₀.₇Sc₀.₃O₁.₅₉N₀.₁₈", "formula": "Sc11Ti26N7O58", "method": "Quenched from the melt with the learned potential PET-MAD, which also gave the vibrations, and relaxed with its cell in r²SCAN (our DFT code). The gap with vibrations is from one snapshot, so its difference from the gap at rest is noisy. A gap is at Γ. It passes over one filled level for every 20 anions, and up to as many empty ones that are spread over fewer than ten atoms. The number of empty levels that are passed over is 0 in r²SCAN, 0 in HSE06, and in dielectric-dependent PBE0 0 at rest and 2 in the snapshot. So those four gaps may not all end on the same level. With no empty level passed over in each, and the same filled ones, the gaps would be 2.82, 3.86, 4.11 and 3.66 eV. Our DFT code is version 0.2.0, and VASP is version 6.6.1, in our patched build r10. PET-MAD gives forces in two ways, as the gradient of its energy and by a quicker direct prediction, which needn't agree with it. This cell was quenched with the gradient, and the glasses in the method's own check against measurements with the direct forces. The optical permittivity is from r²SCAN in VASP.", "check_against_measurements": {"summary": "This method failed its check, against 20 barriers for holes by photoemission on MoS₂ and WS₂ of one or more layers. A change of insulator was 1.31 eV off (root mean square), where 0.5 was allowed and predicting no change gives 1.28. The values were 1.0 eV off, and the worst, one each of TiO₂ and ZnO, 2.5 eV. Three changes of channel on silica were 0.95 eV off, against 0.57. Six conduction edges by internal photoemission were from 0.4 eV too low to 1.4 eV too high. These figures are from before hydrogen was tethered to the anions in the melt. The channel's gap, which the barrier for electrons subtracts, is unchecked, as are the density, the permittivity and the bonds.", "properties": {}}, "caveats": ["By our own rule, a cell is partly crystallised if its cations' strongest Bragg peak is over half a perfect crystal's. Glassy ones have 0.15 to 0.4 of it, and some lie between.", "The hybrid's gaps of these glasses can miss those of real films by about 2 eV either way. Silica's is 9.9 eV against a measured 8.9 (Afanas'ev and Stesmans, 2000)."], "quench_ps": 14.1, "partly_crystallised": false, "density_g_cm3": 3.681, "optical_permittivity_zz": 5.233, "gap_ev": {"r2scan": 2.82, "hse06": 3.859, "dielectric_dependent_pbe0": 4.112, "dielectric_dependent_pbe0_with_vibrations": 3.951}, "cations": {"Sc": {"anions_around": 6.636, "median_bond_angstrom": 2.177}, "Ti": {"anions_around": 5.385, "median_bond_angstrom": 1.936}}, "largest_force_left_ev_angstrom": 0.035, "structure_from_learned_potential": {"lattice_angstrom": [[10.853, 0.0, 0.0], [0.0, 10.853, 0.0], [0.0, 0.0, 10.853]], "sites_fractional": [["O", 0.6597, 0.1281, 0.2344], ["Sc", 0.7788, 0.0487, 0.5782], ["Ti", 0.9979, 0.3219, 0.2108], ["Ti", 0.6672, 0.3297, 0.5686], ["O", 0.5854, 0.517, 0.9945], ["O", 0.9673, 0.241, 0.3635], ["O", 0.7805, 0.853, 0.5509], ["Sc", 0.5501, 0.137, 0.3989], ["Sc", 0.9197, 0.849, 0.3871], ["Ti", 0.6378, 0.8764, 0.9054], ["O", 0.301, 0.4677, 0.6431], ["O", 0.0302, 0.9847, 0.2824], ["Ti", 0.3768, 0.3528, 0.4489], ["Ti", 0.0594, 0.3006, 0.8685], ["O", 0.8952, 0.9719, 0.7104], ["O", 0.5296, 0.9576, 0.8038], ["O", 0.564, 0.7463, 0.9656], ["O", 0.2131, 0.3072, 0.4695], ["Ti", 0.1723, 0.4915, 0.0478], ["O", 0.8846, 0.1726, 0.1585], ["Ti", 0.4304, 0.1998, 0.8916], ["Sc", 0.9455, 0.7282, 0.9631], ["O", 0.2435, 0.9091, 0.1463], ["O", 0.3366, 0.1051, 0.7762], ["N", 0.6952, 0.4253, 0.7312], ["Ti", 0.2535, 0.7494, 0.0408], ["O", 0.052, 0.7173, 0.2974], ["Ti", 0.6267, 0.9286, 0.2123], ["O", 0.4194, 0.3611, 0.8512], ["Ti", 0.9315, 0.005, 0.8753], ["N", 0.1525, 0.1902, 0.224], ["O", 0.9041, 0.3373, 0.818], ["Ti", 0.8373, 0.7968, 0.7079], ["N", 0.8163, 0.1166, 0.917], ["O", 0.2166, 0.7013, 0.6443], ["O", 0.8623, 0.6554, 0.118], ["O", 0.241, 0.9716, 0.4061], ["Ti", 0.7333, 0.1587, 0.0563], ["O", 0.297, 0.418, 0.1443], ["O", 0.4552, 0.6031, 0.745], ["N", 0.8182, 0.5852, 0.8876], ["Ti", 0.7338, 0.2774, 0.8289], ["Ti", 0.0838, 0.111, 0.3923], ["O", 0.5579, 0.6839, 0.4829], ["O", 0.3082, 0.8404, 0.9046], ["O", 0.8121, 0.8534, 0.8906], ["Sc", 0.5878, 0.839, 0.5826], ["O", 0.3358, 0.7053, 0.1945], ["O", 0.8673, 0.4313, 0.2194], ["Sc", 0.7503, 0.4966, 0.0738], ["O", 0.7418, 0.3213, 0.0156], ["N", 0.5084, 0.2873, 0.5353], ["Ti", 0.9411, 0.6002, 0.2509], ["O", 0.0373, 0.4991, 0.7004], ["O", 0.7295, 0.1998, 0.4443], ["O", 0.4093, 0.2465, 0.3148], ["O", 0.6446, 0.9775, 0.0489], ["O", 0.1096, 0.1003, 0.5581], ["O", 0.2934, 0.7521, 0.4228], ["Ti", 0.3645, 0.9207, 0.7731], ["O", 0.8251, 0.6694, 0.3634], ["O", 0.6654, 0.767, 0.7411], ["O", 0.6251, 0.5374, 0.23], ["O", 0.3592, 0.1746, 0.0396], ["O", 0.599, 0.0099, 0.5215], ["Ti", 0.8229, 0.1199, 0.3155], ["Ti", 0.0525, 0.6599, 0.635], ["Ti", 0.3278, 0.8763, 0.2929], ["Ti", 0.3034, 0.2541, 0.1793], ["O", 0.1094, 0.5481, 0.486], ["O", 0.8653, 0.6403, 0.6297], ["Sc", 0.2086, 0.6022, 0.3299], ["Ti", 0.6692, 0.5979, 0.3805], ["O", 0.0508, 0.3504, 0.0395], ["Sc", 0.622, 0.5968, 0.8366], ["O", 0.0016, 0.7504, 0.7767], ["Sc", 0.3829, 0.6378, 0.5669], ["O", 0.3675, 0.5164, 0.4105], ["O", 0.089, 0.4827, 0.2324], ["Sc", 0.505, 0.6315, 0.1145], ["O", 0.7304, 0.1959, 0.6817], ["O", 0.4706, 0.9692, 0.2953], ["Ti", 0.344, 0.5022, 0.825], ["N", 0.0751, 0.1253, 0.8696], ["O", 0.3346, 0.5949, 0.9793], ["O", 0.2013, 0.938, 0.7], ["O", 0.0477, 0.8128, 0.5272], ["O", 0.9095, 0.0396, 0.4507], ["O", 0.1846, 0.4386, 0.8836], ["Ti", 0.1659, 0.1116, 0.7194], ["O", 0.5916, 0.191, 0.9078], ["O", 0.401, 0.8392, 0.6231], ["O", 0.0065, 0.9128, 0.0062], ["Ti", 0.8582, 0.5037, 0.7499], ["Ti", 0.2084, 0.8598, 0.5456], ["Sc", 0.0986, 0.0249, 0.1206], ["N", 0.1133, 0.6565, 0.0393], ["O", 0.143, 0.2839, 0.7112], ["O", 0.5931, 0.7718, 0.2129], ["O", 0.7028, 0.4625, 0.4684], ["O", 0.7804, 0.9401, 0.2873], ["Ti", 0.1536, 0.4152, 0.5886]]}, "structure_after_r2scan": {"lattice_angstrom": [[10.891, -0.238, 0.088], [-0.238, 10.517, 0.051], [0.088, 0.051, 10.895]], "sites_fractional": [["O", 0.6733, 0.1217, 0.2403], ["Sc", 0.782, 0.0435, 0.5799], ["Ti", 0.0059, 0.3271, 0.2047], ["Ti", 0.6661, 0.3286, 0.5676], ["O", 0.5784, 0.5033, 0.0046], ["O", 0.9741, 0.2444, 0.3603], ["O", 0.7825, 0.8461, 0.5607], ["Sc", 0.5536, 0.1327, 0.3966], ["Sc", 0.9263, 0.8435, 0.4], ["Ti", 0.6393, 0.867, 0.9054], ["O", 0.3141, 0.4463, 0.6166], ["O", 0.0369, 0.9926, 0.2867], ["Ti", 0.3778, 0.3533, 0.4537], ["Ti", 0.0555, 0.3077, 0.8602], ["O", 0.9074, 0.9736, 0.7147], ["O", 0.5396, 0.9367, 0.7824], ["O", 0.5618, 0.7385, 0.9744], ["O", 0.2066, 0.2957, 0.4597], ["Ti", 0.1779, 0.4968, 0.0394], ["O", 0.8976, 0.1607, 0.1537], ["Ti", 0.4126, 0.2481, 0.8732], ["Sc", 0.9429, 0.723, 0.9688], ["O", 0.2399, 0.9225, 0.1411], ["O", 0.3277, 0.1181, 0.7752], ["N", 0.6924, 0.4186, 0.7303], ["Ti", 0.2557, 0.7655, 0.0402], ["O", 0.0467, 0.7177, 0.3025], ["Ti", 0.6367, 0.9144, 0.223], ["O", 0.4345, 0.4137, 0.829], ["Ti", 0.9214, 0.0029, 0.8806], ["N", 0.1572, 0.2073, 0.2161], ["O", 0.8947, 0.3282, 0.8271], ["Ti", 0.8396, 0.7858, 0.7122], ["N", 0.791, 0.0993, 0.9119], ["O", 0.2263, 0.652, 0.7034], ["O", 0.8562, 0.6523, 0.1232], ["O", 0.2542, 0.999, 0.3861], ["Ti", 0.7452, 0.1442, 0.0721], ["O", 0.3067, 0.4493, 0.1477], ["O", 0.4578, 0.6336, 0.7245], ["N", 0.813, 0.574, 0.8941], ["Ti", 0.7217, 0.256, 0.8296], ["Ti", 0.0982, 0.1213, 0.3891], ["O", 0.5473, 0.6902, 0.4848], ["O", 0.3215, 0.8637, 0.9104], ["O", 0.812, 0.8429, 0.8939], ["Sc", 0.5799, 0.833, 0.6046], ["O", 0.3333, 0.7163, 0.1905], ["O", 0.864, 0.4229, 0.2191], ["Sc", 0.7424, 0.4864, 0.078], ["O", 0.7227, 0.3014, 0.0203], ["N", 0.5071, 0.2767, 0.5335], ["Ti", 0.9305, 0.596, 0.2556], ["O", 0.0346, 0.4812, 0.6995], ["O", 0.737, 0.201, 0.445], ["O", 0.4134, 0.2514, 0.3121], ["O", 0.6485, 0.9635, 0.0602], ["O", 0.138, 0.0681, 0.5543], ["O", 0.2847, 0.7677, 0.4194], ["Ti", 0.3674, 0.9371, 0.7703], ["O", 0.8186, 0.669, 0.3652], ["O", 0.6724, 0.747, 0.7491], ["O", 0.6163, 0.5191, 0.2337], ["O", 0.3549, 0.2135, 0.0287], ["O", 0.6046, 0.9986, 0.5153], ["Ti", 0.836, 0.1189, 0.3243], ["Ti", 0.0634, 0.6579, 0.6518], ["Ti", 0.329, 0.8857, 0.2841], ["Ti", 0.3132, 0.2757, 0.1779], ["O", 0.1296, 0.5568, 0.4939], ["O", 0.8793, 0.6338, 0.6331], ["Sc", 0.207, 0.608, 0.3246], ["Ti", 0.6536, 0.6061, 0.3744], ["O", 0.0462, 0.3629, 0.0325], ["Sc", 0.6041, 0.5679, 0.8336], ["O", 0.0055, 0.7473, 0.7856], ["Sc", 0.3713, 0.6424, 0.5505], ["O", 0.3705, 0.5197, 0.3964], ["O", 0.0875, 0.4853, 0.2337], ["Sc", 0.4929, 0.6109, 0.1221], ["O", 0.7282, 0.1887, 0.6781], ["O", 0.4799, 0.9683, 0.2861], ["Ti", 0.3276, 0.5498, 0.8058], ["N", 0.0719, 0.1281, 0.8845], ["O", 0.3344, 0.6124, 0.968], ["O", 0.1965, 0.9265, 0.7151], ["O", 0.0673, 0.8077, 0.537], ["O", 0.9208, 0.0424, 0.4606], ["O", 0.1973, 0.4294, 0.8777], ["Ti", 0.1563, 0.0979, 0.7315], ["O", 0.5606, 0.1958, 0.8719], ["O", 0.3815, 0.8584, 0.6101], ["O", 0.9968, 0.9132, 0.0134], ["Ti", 0.8545, 0.4937, 0.7563], ["Ti", 0.2143, 0.9016, 0.5385], ["Sc", 0.0933, 0.0362, 0.1153], ["N", 0.1162, 0.6594, 0.0354], ["O", 0.126, 0.2677, 0.6985], ["O", 0.5947, 0.7515, 0.234], ["O", 0.6867, 0.4708, 0.4704], ["O", 0.7913, 0.9342, 0.2968], ["Ti", 0.1562, 0.407, 0.5823]]}, "run_times": ["r²SCAN and HSE06 on the channel in our DFT code, 2 runs (3 to 12 atoms): 8 to 30 s each on 16 vCPUs (AMD EPYC, Intel Xeon).", "melt and quench of the film with PET-MAD, 16 runs (130 atoms): 1,699 to 2,487 s each on 4 vCPUs (AMD EPYC).", "relaxation of the sheet on the film with PET-MAD and D3, 16 runs (166 atoms): 475 to 849 s each on 4 vCPUs (AMD EPYC).", "r²SCAN+rVV10 relaxation of the stack in our DFT code, 16 runs (166 atoms): 68 to 219 s each on 16 vCPUs (AMD EPYC, Intel Xeon).", "melt, quench and vibrations of the glass with PET-MAD, on its energy's gradient, 6 runs (102 atoms): 2,714 to 4,070 s each on 4 vCPUs (AMD EPYC).", "r²SCAN relaxation of the glass in our DFT code, 6 runs (102 atoms): 186 to 456 s each on 16 vCPUs (AMD EPYC, Intel Xeon).", "levels of the glass in our DFT code, once with HSE06 and twice with dielectric-dependent PBE0, 6 runs (102 atoms): 297 to 1,147 s each on 16 vCPUs (AMD EPYC, Intel Xeon)."]}